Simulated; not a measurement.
{"formula": "BiPdSe", "space_group": "P2_13", "property": "Bader charges", "method": {"name": "r²SCAN, with Bader's analysis of the density", "program": "our DFT code", "known_error": "In our tests on over 100 crystals, our DFT code's and VASP's mean charges of an element differed by 0.01 e in the median, and by about 0.3 e at most, in perchlorates, where our DFT code's match a calculation with all the electrons."}, "notes": ["A Bader charge is not an oxidation state: in a salt it's usually smaller, and in an alloy it also counts how the atoms share the space.", "Our own script averages the atoms' charges, and gives any maximum of the density on a bond between two like atoms of a non-metal or metalloid to those atoms.", "Electrons between the atoms, as in an electride, count as an atom's unless the density has a maximum there.", "The values leave out spin–orbit coupling."], "values": {"mean_charges_e": {"Bi": 0.72, "Pd": -0.17, "Se": -0.55}, "mean_basin_volumes_Å3": {"Bi": 25.0, "Pd": 19.0, "Se": 24.6}}, "structure": {"cell": {"a": 6.497}, "sites": [["Bi", "4a", 0.3719, 0.3719, 0.3719], ["Pd", "4a", 0.0105, 0.0105, 0.0105], ["Se", "4a", 0.6184, 0.6184, 0.6184]], "relaxed_in": "r²SCAN", "starting_structure": "a calculated one from the Materials Project"}, "ground_state": {"method": "r²SCAN", "program": "our DFT code", "energy_above_hull_meV_per_atom": 0, "magnetic_order": "none"}, "run_times": {"this_property": ["Our DFT code, r²SCAN single point with Bader charges (12 atoms, 432 k-points): 49 s on 4 vCPUs (AMD EPYC)."]}}